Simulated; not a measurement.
{"film": "amorphous HfSiO₄", "guest": "W", "method": "Plane-wave PAW DFT in our DFT code, at Γ, in fixed periodic cells with one added atom of the guest. Many starts were proposed by a learned potential, and r²SCAN found every structure here, with a cutoff of 330 eV, coarse grids and a held total spin. Energies are single points at those structures, with a free spin and the program's search for lower electronic states, in r²SCAN, r²SCAN+rVV10 and PBEsol at 570 eV, and in HSE06 and DD-PBE0 at 510 eV. (The cutoffs are smooth, and the program's warnings quote their upper ends, 10% higher.) Another method may prefer another site, spin or path than r²SCAN's. DD-PBE0 is PBE0 with 1/ε∞ of exact exchange, here 0.33. A full shell with a wide gap was tested for a magnetic state only in r²SCAN. There is no spin–orbit coupling, and no thermal or zero-point term. A cell's highest filled and lowest empty Kohn–Sham levels are given where they lie at the guest, shifted for its images, which can put them outside the gap.", "cells": "The film is modelled by 6 periodic cells, with no surface, which were chosen from 8 for a low energy, a wide gap and few dangling bonds. First the learned potential PET-MAD-S 1.6 quenched them from the melt at a median rate of about 70 K/ps, with springs to keep hot anions from pairing. r²SCAN, in an earlier build of our DFT code, then aged each by keeping whichever of over 100 local disturbances lowered it, and r²SCAN+rVV10 relaxed it to zero stress. This record uses 3 of them.", "check_against_measurements": "We found no measured energy of solution or charge level to check these against. Ten ions' bonds in silica, two silicate glasses and As₂Se₃ were a mean of 3.7% from those in X-ray absorption, and mostly too long, which missed our mark of 3%. The measured ions have compensating charges nearby, which these lack, and six are in a glass of another composition.", "known_errors": "Cells scatter by a median 0.14 eV, and in 10 trials another seed's first search moved the stablest energy by a mean of 0.15 eV (each about 6% of a typical one), and at worst by 0.65 eV. In cells four times as large, 9 energies at charge +1 moved by a mean of 0.02 eV (about 1%), 16 at +2 by 0.10 eV (2%), and 10 at higher charges by 0.25 eV (5%), and at worst by 0.53 eV. About a tenth of charged sites have a potential that is centred away from the guest, and can be further off. VASP's r²SCAN, at the same structures, differed from 21 energies of solution by a mean of 0.04 eV (1.5%). A search twice as hard found a site over 0.1 eV lower for 16 of 81 charges, and ended that much higher for 3. Real films have rarer and deeper sites, and other defects, than a few small cells do, and their density may differ.", "film_alone": {"atoms_in_a_cell": {"Hf": 18, "O": 72, "Si": 18}, "density_g_per_cm3": 5.52, "r²SCAN_permittivity_at_Γ_as_a_median_of_three_cells": {"static": 8.7, "optical": 3.03}, "gap_at_Γ_eV": {"r²SCAN": 4.81, "r²SCAN+rVV10": 4.77, "PBEsol": 4.25, "HSE06": 5.96, "DD-PBE0": 7.52}}, "definitions": "An energy of solution is that of moving one atom from its own crystal (bcc W, relaxed in each semilocal method on a dense mesh), or from the vacuum, to the lowest site found in a cell. Any electrons go to or from the middle of that method's gap. A real contact sets another Fermi level, and each eV higher adds the charge × 1 eV, so a negative energy needn't mean that the metal dissolves. A charge is the whole cell's, and needn't be the guest's oxidation state. Its images are corrected by Kumagai and Oba's scheme. Charges from 0 to +4 were tried. A learned potential relaxed over 100 starts in a cell, in its voids and its bonds, and at each charge r²SCAN relaxed the lowest few and some others. In cell 1 r²SCAN also started from low sites found there for Ga, Mg and Rh. In cell 2 r²SCAN also started from low sites found there for Nb, Pt and Cr. In cell 3 r²SCAN also started from low sites found there for Mg, Sb and Ta. The guest replaces no atom, so a slow reaction with the film could end lower. A charge has values only if r²SCAN leaves no loose electron, hole or spin in the film in at least half of the cells, though the film's own bonds may take up or give a pair of electrons. A level under 0 or over the gap lies in a band. Two of the film's atoms count as bonded up to 0.33 Å over their covalent radii's sum, unless both are Si, Ge, B or P and they share two or more N, O or C neighbours. A bond is listed as broken or made only if their distance also changes by over 0.5 Å, and a metal's contacts with metals, Si or Ge aren't listed.", "stablest_charge_at_mid-gap": {"r²SCAN": "+3", "r²SCAN+rVV10": "+3", "PBEsol": "+3", "HSE06": "+3", "DD-PBE0": "+3"}, "its_mean_energy_of_solution_eV": {"from_its_crystal": {"r²SCAN": 3.04, "r²SCAN+rVV10": 2.94, "PBEsol": 3.52}, "from_the_free_atom": {"r²SCAN": -4.88, "r²SCAN+rVV10": -5.42, "PBEsol": -5.63, "HSE06": -5.17, "DD-PBE0": -5.45}}, "references'_moments_μB": {"the_free_atom": 6.0}, "mean_charge_levels_over_the_valence_edge_eV": {"r²SCAN": {"+4/+3": 1.54, "+3/+2": 2.43, "+2/+1": 3.03, "+1/0": 3.44}, "r²SCAN+rVV10": {"+4/+3": 1.54, "+3/+2": 2.42, "+2/+1": 3.02, "+1/0": 3.42}, "PBEsol": {"+4/+3": 1.53, "+3/+2": 2.32, "+2/+1": 2.34, "+1/0": 3.1}, "HSE06": {"+4/+3": 2.34, "+3/+2": 3.22, "+2/+1": 3.92, "+1/0": 4.27}, "DD-PBE0": {"+4/+3": 3.16, "+3/+2": 4.07, "+2/+1": 4.95, "+1/0": 5.17}}, "methods_agree_on": {"the_stablest_charge": true, "the_sign_from_its_crystal": true, "the_sign_from_the_free_atom": true}, "by_charge": {"0": {"mean_from_its_crystal_eV": {"r²SCAN": 4.74, "r²SCAN+rVV10": 4.64, "PBEsol": 4.92}, "mean_from_the_free_atom_eV": {"r²SCAN": -3.19, "r²SCAN+rVV10": -3.72, "PBEsol": -4.23, "HSE06": -2.7, "DD-PBE0": -2.55}, "r²SCAN_lowest_sites": {"cell 1": {"film's_bonds_changed": {"broken": {"Hf–O": 6, "Si–O": 4}, "made": {"Hf–O": 3, "Si–O": 3}}, "neighbours_Å": "O 2.05, O 2.08, O 2.14, O 2.17, Si 2.42", "guest's_Bader_charge_e": 1.15, "cell's_moment_μB": 2.0, "guest's_Hirshfeld_moment_μB": 1.39, "highest_filled_level": {"over_the_film's_valence_edge_eV": 2.21, "share_on_the_guest": 0.62}, "lowest_empty_level": {"over_the_film's_valence_edge_eV": 3.31, "share_on_the_guest": 0.39}, "atoms_within_3.6_Å_of_the_guest_xyz": "O -1.35 1.54 -0.09; O -1.69 -0.47 1.12; O 0.69 -0.96 1.78; O 1.87 0.84 -0.72; Si -1.33 -0.89 -1.81; Si -2.10 1.10 1.32; Hf 1.13 0.35 -2.54; O -1.27 1.80 2.51; Hf -1.16 -1.78 2.63; Si 2.50 2.27 -0.11; O 1.16 3.18 -0.02; O -2.70 0.07 -2.08; O -1.82 -2.43 -1.69; O -0.55 -0.77 -3.35; Si 2.15 -1.55 2.35; O 0.98 -3.43 -0.44"}, "cell 2": {"from_its_crystal_eV": 5.15, "film's_bonds_changed": {"broken": {"Hf–O": 1}}, "neighbours_Å": "O 1.93, O 2.03, O 2.48, O 2.81", "guest's_Bader_charge_e": 0.76, "cell's_moment_μB": 2.0, "guest's_Hirshfeld_moment_μB": 1.51, "highest_filled_level": {"over_the_film's_valence_edge_eV": 2.69, "share_on_the_guest": 0.62}, "lowest_empty_level": {"over_the_film's_valence_edge_eV": 4.1, "share_on_the_guest": 0.62}, "atoms_within_3.6_Å_of_the_guest_xyz": "O 0.24 0.68 -1.79; O -1.24 -0.18 1.60; O 1.57 1.83 0.55; Hf -1.66 1.74 -1.43; O 2.65 -0.85 -0.35; Hf -2.65 -0.97 0.23; Hf -0.12 2.95 0.98; Si -1.15 0.74 2.97; O 0.44 -3.12 -0.92; O -2.14 2.56 0.52; O -3.26 0.74 -0.63; Hf 3.19 1.26 -0.32; O -1.97 -2.83 0.06; O -0.33 2.08 2.76; O 1.76 -1.12 2.78; O -0.37 3.38 -0.97"}, "cell 3": {"from_its_crystal_eV": 4.51, "film's_bonds_changed": {"broken": {"Hf–O": 6, "Si–O": 2}, "made": {"Hf–O": 5, "Si–O": 1}}, "neighbours_Å": "O 1.88, O 1.95, O 2.17, Si 2.50, Hf 2.98", "guest's_Bader_charge_e": 1.21, "cell's_moment_μB": 2.0, "guest's_Hirshfeld_moment_μB": 1.32, "highest_filled_level": {"over_the_film's_valence_edge_eV": 2.79, "share_on_the_guest": 0.48}, "lowest_empty_level": {"over_the_film's_valence_edge_eV": 3.71, "share_on_the_guest": 0.48}, "atoms_within_3.6_Å_of_the_guest_xyz": "O 0.89 0.91 1.39; O -1.19 0.63 -1.40; O 1.26 0.33 -1.74; Si -1.97 -0.51 1.44; Hf -0.56 -2.84 0.68; Hf -0.10 1.37 -3.03; Si 2.90 0.29 -1.73; O -3.39 -0.05 0.74; Si 1.51 1.24 2.88; O -2.25 -2.17 1.66"}}}, "+1": {"mean_from_its_crystal_eV": {"r²SCAN": 3.7, "r²SCAN+rVV10": 3.6, "PBEsol": 3.94}, "mean_from_the_free_atom_eV": {"r²SCAN": -4.23, "r²SCAN+rVV10": -4.75, "PBEsol": -5.21, "HSE06": -3.99, "DD-PBE0": -3.96}, "r²SCAN_lowest_sites": {"cell 1": {"charge_correction_in_that_eV": 0.17, "film's_bonds_changed": {"broken": {"Hf–O": 4, "Si–O": 2}, "made": {"Hf–O": 4}}, "guest's_Bader_charge_e": 1.53, "cell's_moment_μB": 3.0, "guest's_Hirshfeld_moment_μB": 2.35, "highest_filled_level": {"over_the_film's_valence_edge_eV": 3.25, "share_on_the_guest": 0.66}}, "cell 2": {"from_its_crystal_eV": 4.05, "charge_correction_in_that_eV": 0.17, "film's_bonds_changed": {"made": {"Hf–O": 2}}, "neighbours_Å": "O 1.89, O 2.02, O 2.11, O 2.31", "guest's_Bader_charge_e": 1.14, "cell's_moment_μB": 1.0, "guest's_Hirshfeld_moment_μB": 0.68, "highest_filled_level": {"over_the_film's_valence_edge_eV": 2.43, "share_on_the_guest": 0.57}, "lowest_empty_level": {"over_the_film's_valence_edge_eV": 3.82, "share_on_the_guest": 0.38}, "atoms_within_3.6_Å_of_the_guest_xyz": "O -0.24 -0.10 -1.87; O 1.18 1.64 0.07; O -1.33 -1.14 1.17; O -0.37 0.99 2.05; Hf -0.64 2.54 0.68; Hf 2.71 0.45 -0.41; Si -1.32 -0.20 2.54; Hf -2.08 1.21 -1.69; O 2.52 -1.74 -0.49; O -2.63 1.91 0.32; O -3.17 -0.31 -0.84; O -1.01 3.00 -1.22; O 2.54 0.44 -2.43"}, "cell 3": {"from_its_crystal_eV": 4.02, "charge_correction_in_that_eV": 0.3, "film's_bonds_changed": {"broken": {"Hf–O": 6, "Si–O": 2}, "made": {"Hf–O": 5, "Si–O": 1}}, "neighbours_Å": "O 1.82, O 1.87, O 2.15, Si 2.56, Hf 3.19", "guest's_Bader_charge_e": 1.47, "cell's_moment_μB": 1.0, "guest's_Hirshfeld_moment_μB": 0.8, "highest_filled_level": {"over_the_film's_valence_edge_eV": 1.3, "share_on_the_guest": 0.55}, "lowest_empty_level": {"over_the_film's_valence_edge_eV": 3.08, "share_on_the_guest": 0.48}, "atoms_within_3.6_Å_of_the_guest_xyz": "O 0.87 0.68 1.44; O -1.19 0.47 -1.36; O 1.24 0.22 -1.74; Si -2.03 -0.62 1.43; Hf -0.55 -3.07 0.67; Hf -0.11 1.24 -3.07; Si 2.89 0.14 -1.73; Si 1.54 1.09 2.94; O -3.43 -0.18 0.72; O -2.23 -2.29 1.59; O 3.36 1.14 -0.55"}}}, "+2": {"mean_from_its_crystal_eV": {"r²SCAN": 3.07, "r²SCAN+rVV10": 2.97, "PBEsol": 3.72}, "mean_from_the_free_atom_eV": {"r²SCAN": -4.86, "r²SCAN+rVV10": -5.38, "PBEsol": -5.43, "HSE06": -4.93, "DD-PBE0": -5.14}, "r²SCAN_lowest_sites": {"cell 1": {"charge_correction_in_that_eV": 0.72, "film's_bonds_changed": {"broken": {"Hf–O": 5, "Si–O": 2}, "made": {"Hf–O": 4}}, "neighbours_Å": "O 1.92, O 1.93, O 2.19, O 2.19, Si 2.44", "guest's_Bader_charge_e": 1.81, "cell's_moment_μB": 2.0, "guest's_Hirshfeld_moment_μB": 1.56, "highest_filled_level": {"over_the_film's_valence_edge_eV": 1.77, "share_on_the_guest": 0.64}, "lowest_empty_level": {"over_the_film's_valence_edge_eV": 3.06, "share_on_the_guest": 0.64}}, "cell 2": {"from_its_crystal_eV": 3.4, "charge_correction_in_that_eV": 0.62, "film's_bonds_changed": {"broken": {"Hf–O": 3}, "made": {"Hf–O": 2}}, "neighbours_Å": "O 2.10, O 2.12, O 2.21, O 2.27", "guest's_Bader_charge_e": 1.47, "cell's_moment_μB": 4.0, "guest's_Hirshfeld_moment_μB": 3.35, "highest_filled_level": {"over_the_film's_valence_edge_eV": 2.02, "share_on_the_guest": 0.68}, "atoms_within_3.6_Å_of_the_guest_xyz": "O -1.26 1.36 -0.98; O -1.83 -0.78 0.73; O 1.62 0.88 -1.21; O 1.43 -1.30 1.19; O -0.28 0.05 -3.01; Si -1.52 1.06 -2.59; Hf -3.09 0.85 -0.07; Si 2.78 1.64 -0.33; O -1.43 -2.44 -1.72; O 3.09 0.73 0.99; Si 0.92 -2.80 1.69; Si 3.03 -0.81 1.40"}, "cell 3": {"from_its_crystal_eV": 3.59, "charge_correction_in_that_eV": 0.8, "film's_bonds_changed": "none", "neighbours_Å": "O 2.10, O 2.14, O 2.17, O 2.30, O 2.47", "guest's_Bader_charge_e": 1.49, "cell's_moment_μB": 4.0, "guest's_Hirshfeld_moment_μB": 3.14, "highest_filled_level": {"over_the_film's_valence_edge_eV": 2.28, "share_on_the_guest": 0.67}}}}, "+3": {"mean_from_its_crystal_eV": {"r²SCAN": 3.04, "r²SCAN+rVV10": 2.94, "PBEsol": 3.52}, "mean_from_the_free_atom_eV": {"r²SCAN": -4.88, "r²SCAN+rVV10": -5.42, "PBEsol": -5.63, "HSE06": -5.17, "DD-PBE0": -5.45}, "r²SCAN_lowest_sites": {"cell 1": {"charge_correction_in_that_eV": 1.62, "film's_bonds_changed": {"broken": {"Hf–O": 5, "Si–O": 2}, "made": {"Hf–O": 4}}, "neighbours_Å": "O 1.86, O 1.91, O 2.03, O 2.08, Si 2.50", "guest's_Bader_charge_e": 2.0, "cell's_moment_μB": 1.0, "guest's_Hirshfeld_moment_μB": 0.77, "highest_filled_level": {"over_the_film's_valence_edge_eV": 0.66, "share_on_the_guest": 0.6}, "lowest_empty_level": {"over_the_film's_valence_edge_eV": 1.82, "share_on_the_guest": 0.64}}, "cell 2": {"from_its_crystal_eV": 3.21, "charge_correction_in_that_eV": 1.37, "film's_bonds_changed": {"broken": {"Hf–O": 6}, "made": {"Hf–O": 3}}, "neighbours_Å": "O 2.00, O 2.09, O 2.15, O 2.24, O 2.38, O 2.57", "guest's_Bader_charge_e": 2.0, "cell's_moment_μB": 3.0, "guest's_Hirshfeld_moment_μB": 2.45, "highest_filled_level": {"over_the_film's_valence_edge_eV": 1.38, "share_on_the_guest": 0.7}, "lowest_empty_level": {"over_the_film's_valence_edge_eV": 3.5, "share_on_the_guest": 0.39}}, "cell 3": {"from_its_crystal_eV": 3.17, "charge_correction_in_that_eV": 1.74, "film's_bonds_changed": {"made": {"Hf–O": 1}}, "neighbours_Å": "O 2.03, O 2.08, O 2.09, O 2.12, O 2.23", "guest's_Bader_charge_e": 1.98, "cell's_moment_μB": 3.0, "guest's_Hirshfeld_moment_μB": 2.38, "highest_filled_level": {"over_the_film's_valence_edge_eV": 1.32, "share_on_the_guest": 0.67}, "lowest_empty_level": {"over_the_film's_valence_edge_eV": 3.23, "share_on_the_guest": 0.5}, "atoms_within_3.6_Å_of_the_guest_xyz": "O 0.66 -1.29 -1.43; O 0.96 1.75 0.61; O -0.40 1.27 -1.60; O -1.70 -1.18 -0.44; O 0.32 -1.62 1.50; O -2.96 0.82 0.78; Si -3.18 -0.57 -0.01; Hf 0.00 3.17 -0.70; Si 2.60 1.73 0.97; O 2.96 0.19 1.37; Hf -0.94 -2.52 -1.90; Hf 0.13 0.35 -3.34; O 2.06 0.62 -2.60; Si 1.46 -2.81 1.64"}}}, "+4": {"mean_from_its_crystal_eV": {"r²SCAN": 3.91, "r²SCAN+rVV10": 3.79, "PBEsol": 4.11}, "mean_from_the_free_atom_eV": {"r²SCAN": -4.02, "r²SCAN+rVV10": -4.57, "PBEsol": -5.04, "HSE06": -4.53, "DD-PBE0": -4.85}, "r²SCAN_lowest_sites": {"cell 2": {"from_its_crystal_eV": 4.26, "charge_correction_in_that_eV": 2.52, "film's_bonds_changed": {"broken": {"Hf–O": 7}, "made": {"Hf–O": 3}}, "neighbours_Å": "O 1.96, O 1.97, O 2.03, O 2.11, O 2.41, O 2.50", "guest's_Bader_charge_e": 2.44, "cell's_moment_μB": 2.0, "guest's_Hirshfeld_moment_μB": 1.61, "highest_filled_level": {"over_the_film's_valence_edge_eV": 0.07, "share_on_the_guest": 0.65}, "lowest_empty_level": {"over_the_film's_valence_edge_eV": 1.32, "share_on_the_guest": 0.66}}, "cell 3": {"from_its_crystal_eV": 3.62, "charge_correction_in_that_eV": 2.48, "film's_bonds_changed": {"broken": {"Hf–O": 9}, "made": {"Hf–O": 8}}, "neighbours_Å": "O 1.81, O 1.88, O 1.97, O 2.07, O 2.11", "guest's_Bader_charge_e": 2.39, "cell's_moment_μB": 0, "highest_filled_level": {"over_the_film's_valence_edge_eV": 0.37, "share_on_the_guest": 0.54}, "lowest_empty_level": {"over_the_film's_valence_edge_eV": 1.76, "share_on_the_guest": 0.61}}}}}, "doubts": ["The cells are too small for a higher charge, which may be stabler.", "Some of these results are doubtful; see the notes after them."], "notes_on_the_results": {"doubts": ["At charge +1, the cells' sites rank quite differently in PBEsol than in r²SCAN, so the mean there is probably too high, and its levels unsure.", "At charge +3, the cells' sites rank quite differently in DD-PBE0 than in r²SCAN, so the mean there is probably too high, and its levels unsure."]}, "run_times": ["the guest's starting places, by geometry alone, 3 runs: 12 s each on 4 vCPUs (Intel Xeon).", "relaxations with a learned potential, and not DFT, 30 runs (109 atoms): 3 to 21 s each on one shared H100.", "relaxations at each charge, in r²SCAN at the searches' cutoff, in our DFT code, 3 runs (109 atoms): 316 to 425 s each on one H100.", "relaxations at each charge, in r²SCAN at the searches' cutoff, in our DFT code, 17 runs (109 atoms): 419 to 2,212 s each on 4 vCPUs (AMD EPYC, AMD EPYC 9755).", "single points in r²SCAN, then r²SCAN+rVV10, then PBEsol, with the search for lower states, in our DFT code, 18 runs (108 to 109 atoms): 161 to 1,045 s each on 8 vCPUs (AMD EPYC, AMD EPYC 9755).", "single points in HSE06, then DD-PBE0, with the search for lower states, in our DFT code, 3 runs (108 atoms): 18 to 23 s each on one H200.", "relaxations of the film with the guest taken out, in r²SCAN at the searches' cutoff, in our DFT code, 5 runs (108 atoms): 213 to 887 s each on 4 vCPUs (AMD EPYC, AMD EPYC 9755).", "single points in r²SCAN, with the search for lower states, in our DFT code, 5 runs (108 atoms): 99 to 628 s each on 8 vCPUs (AMD EPYC 9755).", "single points in HSE06, then DD-PBE0, with the search for lower states, in our DFT code, 15 runs (109 atoms): 32 to 86 s each on one H100.", "the free atom in r²SCAN, in our DFT code (1 atoms): 44 s on 8 vCPUs (AMD EPYC).", "the free atom in r²SCAN+rVV10, in our DFT code (1 atoms): 45 s on 8 vCPUs (AMD EPYC).", "the free atom in PBEsol, in our DFT code (1 atoms): 18 s on 8 vCPUs (AMD EPYC).", "the free atom in HSE06, in our DFT code (1 atoms): 46 s on 8 vCPUs (AMD EPYC).", "the free atom in DD-PBE0, in our DFT code (1 atoms): 94 s on 8 vCPUs (AMD EPYC 9755).", "the guest's own crystal, relaxed in r²SCAN, in our DFT code (1 atoms): 10 s on 8 vCPUs (AMD EPYC).", "the guest's own crystal, relaxed in r²SCAN+rVV10, in our DFT code (1 atoms): 9 s on 8 vCPUs (AMD EPYC).", "the guest's own crystal, relaxed in PBEsol, in our DFT code (1 atoms): 8 s on 8 vCPUs (AMD EPYC)."]}